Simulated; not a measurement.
{"formula": "Mn2P2O7", "space_group": "P2_1/c", "property": "orbital make-up of the electronic states", "method": {"name": "r²SCAN+U (U = 1.7 eV on Mn), with Löwdin's projections of the states", "program": "our DFT code", "known_error": "In our tests on eleven compounds of Cr to Ni, VASP's U, which acts on other orbitals than our DFT code's, gave the d states 1 to 9 points more of the valence edge, in one made the lowest empty state another band's, and moved the d states' centre up by up to 0.4 eV and the anion's p down by up to 0.6 in the five where those were compared, while another choice of orbitals often changes a share by 10 to 60% of itself."}, "notes": ["Our DFT code projects the states on free atoms' orbitals, made orthogonal by Löwdin's method, and our own script averages over energy, so counts and shares are approximate.", "A shell's centre is the mean energy of the middle 80% of its filled states, over all its element's atoms, and its marks are the means around their 10% and 90% points. Its count includes its share of the bonds, so a formally empty shell has one too.", "What a shell has below the lowest energy that is counted, as in the 2s bands of N, O and F, is left out, so its count can be short.", "Energies are from the valence-band top, and states are counted down to −12 eV. A shell may have gaps between its marks, so its centre is a mean and needn't be a level. Weight in a distant band can pull a mark far out, and the centre too.", "The U lowers the filled states of the shell that it acts on and raises the empty ones, so these figures depend on its size.", "The shares of the highest filled and the lowest empty state are means over any states that are degenerate with them. Those within 0.3 eV can differ, since a flatter band nearby can outweigh that state.", "The remaining notes are on the crystal's structure and ground state.", "In our tests on oxides of divalent Mn or Ni, the gap in r²SCAN with a U was mostly too narrow, by up to 1.8 eV.", "r²SCAN+U can choose the wrong magnetic order, or give one to a crystal that really has none."], "caution": "Some of these results are doubtful; see the notes after them.", "values": {"filled_shells": {"Mn 3d": {"electrons_per_atom": 5.2, "centre_eV": -2.27, "lower_mark_eV": -5.0, "upper_mark_eV": -0.6}, "P 3p": {"electrons_per_atom": 0.9, "centre_eV": -6.45, "lower_mark_eV": -8.1, "upper_mark_eV": -3.4}, "O 2p": {"electrons_per_atom": 4.9, "centre_eV": -4.32, "lower_mark_eV": -7.5, "upper_mark_eV": -1.8}}, "shares_within_0.3_eV_of_the_valence_band_top_percent": {"Mn 3d": 54, "O 2p": 42, "P 3p": 1, "the rest": 3}, "shares_within_0.3_eV_of_the_conduction_band_bottom_percent": {"Mn 3d": 4, "O 2p": 3, "P 3p": 1, "the rest": 92}, "shares_of_the_highest_filled_state_percent": {"Mn 3d": 52, "O 2p": 45, "the rest": 3}, "shares_of_the_lowest_empty_state_percent": {"Mn 3d": 3, "O 2p": 1, "the rest": 96}}, "structure": {"cell": {"a": 4.547, "b": 10.328, "c": 5.407, "beta": 97.12}, "sites": [["Mn", "4e", 0.3975, 0.1534, 0.5899], ["P", "4e", 0.1418, 0.6103, 0.35], ["O", "2a", 0, 0, 0], ["O", "4e", 0.1133, 0.1977, 0.2533], ["O", "4e", 0.2878, 0.5442, 0.1438], ["O", "4e", 0.3703, 0.6781, 0.5357]], "relaxed_in": "r²SCAN+U (U = 1.7 eV on Mn)", "starting_structure": "a calculated one from the Alexandria database"}, "ground_state": {"method": "r²SCAN+U", "program": "our DFT code", "energy_above_hull_meV_per_atom": 0, "magnetic_order": "antiferromagnetic"}, "notes_on_the_results": {"notes": ["The rest of the states lies in shells that aren't named, such as most elements' outer s, or in no orbital, as between the atoms. At the conduction-band bottom it is so large that the named shells are a poor description. Most metals' empty p shells aren't projected on, so their neighbours' counts and shares take in part of that weight."]}, "run_times": {"this_property": ["Our DFT code, r²SCAN+U single point with density of states (44 atoms, 45 k-points, 396-point k-mesh for the density of states, spin-polarised): 4.3 min on 16 vCPUs (Intel Xeon)."]}}